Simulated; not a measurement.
{"formula": "Rb2CeSm2Se6", "space_group": "C2/m", "property": "band gap", "method": {"name": "HSE06, without phonons or spin–orbit coupling", "program": "our DFT code", "known_error": "In our three tests on gaps that end in an empty f level, HSE06 without spin–orbit coupling lay 0 to 1.1 eV above the measured optical gap."}, "notes": ["Real 4f levels can lie within the gap, and absorb light below it.", "Coordinates of k are in the reciprocal axes of the conventional cell.", "The remaining notes are on the crystal's structure and ground state.", "Sm is calculated as trivalent, with its 4f electrons held in the core, so their moment and levels are left out. Its PAW file is pslibrary's, regenerated with an added f projector that was set by agreement with VASP.", "r²SCAN leaves the 4f electron of trivalent Ce at the Fermi level, which can make an insulator a metal. A partly filled 4f shell has several states in r²SCAN, and a calculation can end in one that is up to 0.1 eV per atom above the lowest. Sm's empty 4f level may really lie below the conduction band, and narrow the gap."], "caution": "The crystal's structure or ground state is in some doubt; see the notes after the results.", "structure": {"cell": {"a": 7.319, "b": 12.653, "c": 8.396, "beta": 107.13}, "sites": [["Rb", "4g", 0, 0.1688, 0], ["Ce", "2c", 0, 0, 0.5], ["Sm", "4h", 0, 0.3336, 0.5], ["Se", "4i", 0.26, 0, 0.304], ["Se", "8j", 0.2299, 0.1636, 0.6964]], "relaxed_in": "r²SCAN+rVV10", "starting_structure": "a calculated one from the Alexandria database"}, "values": {"band_gap_eV": 2.1, "gap_type": "indirect", "valence_top_at": "Γ", "conduction_bottom_at": "zone-boundary point k = (0.5, 0.5, −0.5)", "least_direct_gap_eV": 2.14, "least_direct_gap_at": "zone-boundary point k = (0, 0, 0.5)"}, "ground_state": {"method": "r²SCAN+rVV10", "program": "our DFT code", "energy_above_hull_meV_per_atom": 39, "band_gap_eV": 1.17, "magnetic_order_without_the_4f_moments_of_Sm": "none"}, "notes_on_the_results": {"notes": ["The remaining notes are on the crystal's structure and ground state.", "Its Ce comes out tetravalent, with no moment, which is doubtful in a compound without N, O, F or Cl: in our tests Ce was trivalent in all 30 such compounds that had a gap and a measured structure, though most of their formulas ask for that. So the real crystal, if it exists, may have moments on Ce, and then a narrower gap or none, whatever the method's usual error."]}, "run_times": {"this_property": ["Our DFT code, HSE06 single point with band energies (11 atoms, 45 k-points, bands at 6 k-points): 5.4 min on 16 vCPUs (Intel Xeon)."]}}